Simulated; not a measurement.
{"formula": "CaRh2As2", "space_group": "P4/nmm", "property": "plasma frequency and Fermi velocity", "method": {"name": "r²SCAN", "program": "The DFT code and BoltzTraP2 26.3.1", "known_error": "In our tests on 28 metals, its plasma frequencies missed the measured ones by 13% in the median and were mostly too high, most of all in the magnets Fe and FeSn, at 1.7 and 2.6 times the measured."}, "notes": ["BoltzTraP2 interpolated the bands from 1887 irreducible k-points. The sums over the Fermi surface are at 300 K, without spin–orbit coupling. The plasma frequency is Drude's, unscreened. All electrons are taken to have one mean free path λ, which isn't calculated. Correlations that make electrons heavier are left out."], "structure": {"origin_choice": 2, "cell": {"a": 4.233, "c": 9.987}, "sites": [["Ca", "2c", 0.25, 0.25, 0.257], ["Rh", "2a", 0.75, 0.25, 0], ["Rh", "2c", 0.25, 0.25, 0.6227], ["As", "2b", 0.75, 0.25, 0.5], ["As", "2c", 0.25, 0.25, 0.8651]], "relaxed_in": "r²SCAN", "starting_structure": "a calculated one from the Alexandria database"}, "values": {"plasma_frequency_eV": 3.72, "rms_fermi_velocity_1e5_m_per_s": 4.16, "resistivity_times_mean_free_path_1e-16_ohm_m2": 16.1, "lowest_plasma_frequency_eV": 1.76, "highest_plasma_frequency_eV": 4.39, "resistivity_times_mean_free_path_along_best_axis_1e-16_ohm_m2": 11.7, "resistivity_times_mean_free_path_along_worst_axis_1e-16_ohm_m2": 61.5}, "ground_state": {"method": "r²SCAN", "program": "dft", "energy_above_hull_meV_per_atom": 41, "magnetic_order": "none"}, "notes_on_the_results": {"notes": ["The plasma frequency is 4.39 eV in the ab plane and 1.76 along c, with a root mean square of 3.72. On their own k-mesh, these sums have 0.55 states per eV and atom at the Fermi level.", "The resistivity times λ is 11.7 × 10⁻¹⁶ Ω m² in the ab plane and 61.5 along c, with a harmonic mean of 16.1."]}, "run_times": {"this_property": ["r²SCAN single point with band energies (10 atoms, 256 k-points, bands at 50 k-points): 18 s on 4 vCPUs (AMD EPYC).", "r²SCAN single point with band energies, 9 runs (10 atoms, 256 k-points): from 7 s (bands at 126 k-points) to 24 s (bands at 943 k-points) on 16 vCPUs (AMD EPYC), summing to 2.6 min.", "BoltzTraP2, band interpolation and Boltzmann transport, 5 runs (10 atoms, 8 bands): from 5 s (50 irreducible k-points) to 30 s (1,887 irreducible k-points) on 4 vCPUs (AMD EPYC), summing to 55 s.", "Together these used 47 vCPU-minutes."]}}